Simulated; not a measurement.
{"formula": "Ca2Mo3O8", "space_group": "P-1", "property": "band gap and magnetic moments under pressure", "method": {"name": "r²SCAN+U (U = 2.7 eV on Mo), from cells of slightly less and more volume with the shape and atoms relaxed, at 0 K", "program": "dft", "known_error": "In our tests of r²SCAN on nine mostly stiff crystals without moments, the gap's dE/d ln V was on average 1.0 eV from the measured one and its dE/dP 7 meV per GPa, though a soft crystal's error per GPa can be many times that, and those tests say nothing of a magnet's slopes."}, "notes": ["The remaining notes are on the crystal's structure and ground state.", "The gap in r²SCAN+U may be too narrow, but a U on Mo or W can also open a gap in a crystal that is really a metal.", "r²SCAN+U can choose the wrong magnetic order, or give one to a crystal that really has none.", "With a U, an order of the d orbitals can distort a crystal far more than it really does."], "caution": "Some of these results are doubtful; see the notes after them.", "values": {"gap_slope_with_pressure_meV_per_GPa": 1.5, "gap_slope_with_log_volume_eV": -0.18, "least_direct_gap_slope_with_log_volume_eV": 0.81, "log_moment_slope_with_log_volume": 0.29, "hydrostatic_bulk_modulus_GPa": 123}, "structure": {"cell": {"a": 5.213, "b": 6.393, "c": 6.441, "alpha": 119.61, "beta": 107.75, "gamma": 90.31}, "sites": [["Ca", "2i", 0.1584, 0.7231, 0.4442], ["Mo", "1a", 0, 0, 0], ["Mo", "2i", 0.4926, 0.2627, 0.0075], ["O", "2i", 0.0988, 0.1048, 0.7779], ["O", "2i", 0.0991, 0.6765, 0.7897], ["O", "2i", 0.424, 0.0933, 0.2051], ["O", "2i", 0.438, 0.5913, 0.202]], "relaxed_in": "r²SCAN+U (U = 2.7 eV on Mo)", "starting_structure": "a calculated one from the Alexandria database"}, "ground_state": {"method": "r²SCAN+U", "program": "dft", "energy_above_hull_meV_per_atom": 46, "band_gap_eV": 1.54, "magnetic_order": "ferrimagnetic"}, "notes_on_the_results": {"notes": ["With 2% less and more volume (steps of 0.02 in ln V), and the shape and atoms relaxed, in the same magnetic order, the pressure changes by +2.56 and −2.35 GPa, which is a bulk modulus of 123 GPa. Each 1% of volume changes a by 0.34%, b by 0.24% and c by 0.43%, and the angles too.", "The r²SCAN+U gap changes by +3 meV when squeezed and by −4 meV when stretched, so dE/d ln V is −0.18 eV and dE/dP is 1.5 meV per GPa.", "The least direct gap changes by −16 meV when squeezed and by +16 meV when stretched, so its dE/d ln V is 0.81 eV and its dE/dP is −6.6 meV per GPa.", "The integral of the spin density's size, which is 0.46 μB per atom, changes by −0.60% when squeezed and by +0.56% when stretched, so d ln m/d ln V is 0.29. The net moment doesn't change.", "A slope of under 1 eV in the volume is within the method's error, so even its sign is unsure.", "The remaining notes are on the crystal's structure and ground state.", "The crystal's relaxation began in space group C2/m with 13 atoms in the primitive cell, and didn't keep that symmetry.", "Learned potentials relaxed some other structures of this formula and put them higher, and DFT didn't calculate them, so one may still be lower.", "Against the structure on which the magnetic orders were first compared, the lowest one's relaxation strains the crystal by up to 1.7%.", "A U works against bonds between atoms of Mo or W, and favours moments in their place. In this crystal, atoms of Mo or W have moments, and their polyhedra share edges or faces. Not all such neighbours really bond. But if these do, their moments, their couplings and the gap may be false, and a form with shorter bonds may be more stable. An oxide may also seem much more stable than it is: of 36 with such moments, the U lowered the energy above the hull in 28, and by over 100 meV per atom in 11."]}, "run_times": {"this_property": ["r²SCAN+U relaxation in a fixed cell, 9 runs (13 atoms, 216 k-points, spin-polarised): from 23 s (1 step) to 81 s (7 steps) on 16 vCPUs (AMD EPYC), summing to 8.2 min.", "r²SCAN+U single point with band energies, 3 runs (13 atoms, 216 k-points, spin-polarised): from 24 s (bands at 107 k-points) to 25 s (bands at 108 k-points) on 16 vCPUs (AMD EPYC), summing to 73 s.", "Together these used 2.5 vCPU-hours."]}}